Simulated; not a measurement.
{"formula": "TaB2", "space_group": "P6/mmm", "property": "a first look at the mean thermal expansion and, from orthorhombic up, each axis's", "method": {"name": "quasi-harmonic phonons in a learned potential, starting from the crystal as relaxed in r²SCAN", "program": "the learned potential PET-MAD", "settings": {"potential": "PET-MAD"}, "run_in": "PET-MAD", "by_quantity": ["bulk modulus: PET-MAD, Reuss's bound at 300 K, on a structure that the potential relaxed and DFT didn't", "Grüneisen parameter: PET-MAD, quasi-harmonic to first order, on a structure that the potential relaxed and DFT didn't, at 300 K", "heat capacity: PET-MAD, quasi-harmonic to first order, at constant pressure, on a structure that the potential relaxed and DFT didn't, at 300 K", "linear thermal expansion: PET-MAD, quasi-harmonic to first order, on a structure that the potential relaxed and DFT didn't, at 300 K; a mean over directions", "mean linear thermal expansion: PET-MAD, quasi-harmonic to first order, on a structure that the potential relaxed and DFT didn't; a mean over directions"], "in_general": "The potential, not DFT, relaxes the crystal, whose phonons are calculated with it pulled and pushed. Grüneisen's relation gives the expansion, at the volume of 0 K. A potential's phonons can change erratically with strain. Which axis expands most is often wrong. The potential gives the forces and stresses. Our own scripts relax the crystal and take its compliance and force constants by finite differences, phonopy interpolates those, and the scripts sum over the modes.", "caveats": ["This first-order formula was chosen here over the full quasi-harmonic one because it matched measured expansions better, and this crystal may have been among those compared."]}, "caution": "Some of these results are doubtful; see the notes after them.", "values": {"mean_linear_thermal_expansion_at_300_K_by_a_learned_potential_in_10⁻⁶/K": 7.0, "mean_linear_thermal_expansion_from_300_to_1000_K_by_a_learned_potential_in_10⁻⁶/K": 8.6, "mean_Grüneisen_parameter_at_300_K_by_a_learned_potential": 1.73, "thermal_pressure_coefficient_at_300_K_by_a_learned_potential_in_MPa/K": 5.14, "Reuss_bulk_modulus_at_300_K_by_a_learned_potential_in_GPa": "242.7 (and 248.1 at 0 K without vibrations)", "heat_capacity_at_constant_pressure_at_300_K_by_a_learned_potential_in_J/(K·mol_of_atoms)": 16.6, "thermal_expansion_along_a_at_300_K_by_a_learned_potential_in_10⁻⁶/K": 4.5, "thermal_expansion_along_b_at_300_K_by_a_learned_potential_in_10⁻⁶/K": 4.5, "thermal_expansion_along_c_at_300_K_by_a_learned_potential_in_10⁻⁶/K": 12.0}, "structure": {"cell": {"a": 3.09, "c": 3.306}, "sites": [["Ta", "1a", 0, 0, 0], ["B", "2d", "1/3", "2/3", 0.5]], "relaxed_in": "r²SCAN", "starting_structure": "a measured one from the Crystallography Open Database"}, "notes_on_the_results": {"notes": ["Thermal expansion, quasi-harmonic to first order, in the learned potential PET-MAD, which learned r²SCAN. The potential itself relaxed the crystal, to 9.12 Å³ per atom, and every value here is for that structure, which DFT didn't relax. The phonons are on a dense mesh, with the crystal pulled and pushed a little. The axes are those of its cell in P6/mmm, with a = 3.09 and c = 3.32 Å. The values along them are very unsure: the length of our pulls alone can part two equivalent directions by 10 × 10⁻⁶/K, as it did when hcp Zr was treated as orthorhombic. It leaves out electrons, spins, defects, melting and other changes of phase, and any anharmonicity beyond the modes' shift with strain.", "At 300 K the mean linear coefficient is 7.0 × 10⁻⁶/K: 4.5 across c and 12.0 along c. The mean coefficient is 3.6 at 100 K, 5.6 at 200 K, 7.9 at 400 K, 8.4 at 500 K, 8.9 at 700 K, 9.3 at 1000 K and 9.4 at 1300 K, and averages 8.6 from 300 to 1000 K. The modes and the stiffness are kept as at 0 K, so a real crystal's coefficient usually rises further when hot.", "At 300 K the coefficient is the mean Grüneisen parameter, 1.73, times the heat capacity, 2.97 J/(K cm³), over three times the bulk modulus, 244.3 GPa by Reuss's bound, all at the volume that zero-point motion gives at 0 K. The first two multiply to the thermal pressure coefficient, by which the pressure rises at fixed volume: 5.14 MPa/K.", "The lowest third of the modes, at 133 cm⁻¹ on average and with 98% of their kinetic energy on Ta, have a Grüneisen parameter of 2.30, and add 4.6 × 10⁻⁶/K to the mean coefficient. For the middle third (517 cm⁻¹, 99% on B) those are 1.20 and 1.5, and for the highest (725 cm⁻¹, 100% on B) 1.17 and 1.0.", "If the cell were held, the thermal pressure would grow by 4.53 across c and 6.20 along c, in MPa/K. The compliances that turn that into strain, at the volume of 0 K, are S₁₁ + S₁₂ = 2.10, S₁₃ = −0.80 and S₃₃ = 3.11 per TPa.", "Zero-point motion changes the static crystal's volume by +0.79%, and warming to 300 K by a further +0.38%. That takes the bulk modulus from the static crystal's 248.1 GPa to 242.7. The heat capacity at 300 K is 16.5 J/(K·mol of atoms) at constant volume, and 16.6 at constant pressure."], "on_the_method": {"caveats": ["The phonons are on a dense mesh, with the crystal pulled and pushed a little. The axes are those of its cell in P6/mmm, with a = 3.09 and c = 3.32 Å. The values along them are very unsure: the length of our pulls alone can part two equivalent directions by 10 × 10⁻⁶/K, as it did when hcp Zr was treated as orthorhombic. It leaves out electrons, spins, defects, melting and other changes of phase, and any anharmonicity beyond the modes' shift with strain."]}}, "run_times": {"this_calculation": ["The learned potential PET-MAD, relaxation (3 atoms): 11 s on 4 vCPUs (AMD EPYC).", "The learned potential PET-MAD, relaxation, and quasi-harmonic phonons in supercells (3-atom unit cell): 61 s on 4 vCPUs (AMD EPYC).", "Together these used 4.8 vCPU-minutes."]}}